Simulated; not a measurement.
{"formula": "RbPuIrO6", "space_group": "C2/m", "property": "relaxed structure and formation energy", "method": {"name": "r²SCAN", "program": "dft", "known_error": "On compounds of Pa to Cm in our tests, with or without rVV10, it missed over 50 measured formation enthalpies by 0.07 to 0.08 eV per atom and 147 volumes by 2.2% on average."}, "notes": ["A learned potential took the relaxation's first steps, and DFT finished it. No distortion of lower symmetry was looked for, except any that an order of spins or orbitals brings, so the crystal may be unstable against one.", "The values with spin–orbit coupling rest on a further run, with no atom moved and the spins started along c. All the others leave it out. With Pa to Cm we haven't tested the coupling's effect on the formation energy against measurement, and it can differ much between functionals and between programs.", "The hull is built from a list of measured and predicted phases of these elements, in the same method. Most of those were relaxed by a learned potential and then loosely by DFT, which in a few left the potential's cell as it was.", "In our tests the cohesive energies of 22 transition metals missed by 0.4 eV per atom on average, and a compound carries its elements' errors in proportion.", "In our tests the cohesive energies of Th to Cm missed by up to 1 eV per atom.", "The density takes Pu's mass number as 244.", "The states at the Fermi level are averaged over about 0.1 eV.", "A label such as Pu1 counts that element's sites, in the structure's order.", "Our list of phases has no other structure of this formula, so none was compared.", "A partly filled 5f shell has several states in r²SCAN, and a calculation can end in one that is up to 0.1 eV per atom above the lowest, with another gap and another ranking of the magnetic orders. An order of the 5f electrons can distort a crystal far more here than it really does: in our tests it strained a cubic one by 3.5%.", "The moments on plutonium are the spins alone, without the orbital moment, which opposes the spin and is usually as large or larger. The real moments on plutonium, and their order, may be quite different, or they may vanish.", "Plutonium has no stable isotope, so this crystal is radioactive.", "Without a U, r²SCAN can turn an insulating oxide or halide with moments into a metal.", "The magnetic orders were compared without spin–orbit coupling, which is strong on Ir, and can change which is lowest.", "r²SCAN can give a metal moments that are too large, or that the real one lacks, and can choose the wrong order."], "caution": "Some of these results are doubtful; see the notes after them.", "structure": {"cell": {"a": 12.96, "b": 7.157, "c": 7.782, "beta": 126.29}, "sites": [["Rb", "4i", 0.3945, 0, 0.6408], ["Pu", "2a", 0, 0, 0], ["Pu", "2c", 0, 0, 0.5], ["Ir", "4e", 0.25, 0.25, 0], ["O", "4i", 0.0768, 0, 0.3445], ["O", "4i", 0.3043, 0, 0.0494], ["O", "8j", 0.1219, 0.2017, 0.0543], ["O", "8j", 0.1239, 0.2056, 0.6933]], "relaxed_in": "r²SCAN", "before_relaxation": {"source": "a calculated one from the Alexandria database", "space_group": "Imma", "cell": {"a": 7.263, "b": 7.802, "c": 10.563}, "sites": [["Rb", "4e", 0, 0.25, 0.6125], ["Pu", "4a", 0, 0, 0], ["Ir", "4c", 0.25, 0.25, 0.25], ["O", "4e", 0, 0.25, 0.3106], ["O", "4e", 0, 0.25, 0.9243], ["O", "16j", 0.1993, 0.0679, 0.1238]]}}, "values": {"formation_energy_eV_per_atom": -1.852, "energy_above_hull_meV_per_atom": 72, "cohesive_energy_eV_per_atom": 4.98, "band_gap_eV": 0.0, "states_at_fermi_level_per_eV_per_atom": 0.17, "unenhanced_sommerfeld_coefficient_mJ_per_K2_per_mol_of_atoms": 0.4, "density_g_per_cm3": 7.05, "volume_Å3_per_atom": 16.16, "magnetic_order": "ferrimagnetic", "kind_of_order_is_decided_in_this_method": true, "net_moment_μB_per_formula_unit": 0.84, "formation_energy_with_spin_orbit_eV_per_atom": -1.927, "band_gap_with_spin_orbit_eV": 0.0, "states_at_fermi_level_with_spin_orbit_per_eV_per_atom": 0.13, "dimensions_of_bonding": 3, "is_polar": false, "nearest_neighbours_Å": {"Ir–O": 1.88, "Pu–O": 1.97, "Rb–O": 3.15}, "neighbours": {"Rb": "12 O at 3.15 to 3.59 Å [6 more O at 3.98 to 4.04 Å]", "Pu1": "6 O (4 at 1.99 and 2 at 2.24 Å) [PuO₆ octahedron, uneven bonds]", "Pu2": "6 O (2 at 1.97 and 4 at 2.04 Å) [PuO₆ octahedron]", "Ir": "6 O (2 at 1.88, 2 at 1.96 and 2 at 1.97 Å) [IrO₆ octahedron]", "O1": "2 Pu at 1.97 and 2.24 Å (135° apart) and 3 Rb (1 at 3.32 and 2 at 3.59 Å)", "O2": "2 Ir at 1.88 Å (145° apart) and 1 Rb at 3.15 Å", "O3 and O4": "1 Ir at 1.96 to 1.97 Å, 1 Pu at 1.99 to 2.04 Å and 2 Rb at 3.24 to 3.52 Å"}, "shortest_distances_of_other_pairs_Å": {"Ir–Ir": 3.58, "Pu–Ir": 3.7, "Pu–Pu": 3.89}, "lowest_mixture_of_other_formulas": [{"formula": "RbPuO4", "space_group": "P2_1/c", "share_of_atoms": 0.667, "formation_energy_eV_per_atom": -2.411, "structure_is_by_analogy": true}, {"formula": "IrO2", "space_group": "P4_2/mnm", "share_of_atoms": 0.333, "formation_energy_eV_per_atom": -0.949, "structure_is_from": "the Materials Project"}], "energy_above_that_mixture_meV_per_atom": 72}, "notes_on_the_results": {"notes": ["The crystal's relaxation began in space group Imma with 18 atoms in the primitive cell, and didn't keep that symmetry.", "Through its 6 O, each Pu shares corners with 2 Pu (Pu–O–Pu 135°) and 4 Ir. Through its 6 O, Ir shares corners with 4 Pu and 2 Ir (Ir–O–Ir 145°). That count leaves out Rb.", "The formation energy is relative to bcc Rb, distorted δ-Pu (not its usual form, antiferromagnetic in r²SCAN, unlike the real metal), fcc Ir and O₂ molecules.", "Relaxing the crystal in its magnetic order failed or led to another order, so its structure is not its own minimum.", "It has no gap, as the valence and conduction bands overlap, by at least 0.42 eV. r²SCAN puts the filled 5f levels of plutonium too high and the empty ones too low, which can close a gap, and then makes its magnetic order unreliable.", "With spin–orbit coupling any gap is at most 0.04 eV."]}, "run_times": {"relaxation_and_ground_state": ["The learned potential PET-OMat, first guess at the structure, which DFT may not use (18 atoms): 8 s on 4 vCPUs (Intel Xeon).", "r²SCAN single point, 5 runs (18 atoms): from 24 s (4×4×4 k-mesh, light settings) to 61 s (4×4×4 k-mesh, spin-polarised, light settings) on 4 vCPUs (Intel Xeon), summing to 4.1 min.", "r²SCAN single point, 30 runs (spin-polarised): from 26 s (18 atoms, 4×4×4 k-mesh, light settings) to 4.5 min (36 atoms, 36 k-points, light settings) on 16 vCPUs (Intel Xeon), summing to 51 min.", "r²SCAN relaxation, 5 runs (18 atoms, 144 k-points, spin-polarised): from 2.2 min (7 steps) to 5.2 min (9 steps) on 16 vCPUs (Intel Xeon), summing to 16 min.", "r²SCAN single point with band energies, 2 runs (18 atoms, 336 k-points, spin-polarised): 2.4 min (bands at 34 k-points) and 3.2 min (bands at 226 k-points) on 16 vCPUs (Intel Xeon).", "r²SCAN single point with density of states (18 atoms, 4×4×4 k-mesh, 8×8×8 k-mesh for the density of states, spin-polarised): 71 s on 16 vCPUs (Intel Xeon).", "r²SCAN+SOC single point with density of states (18 atoms, 4×4×4 k-mesh, 8×8×8 k-mesh for the density of states): 9.8 min on 16 vCPUs (Intel Xeon).", "r²SCAN+SOC single point with band energies (18 atoms, 4×4×4 k-mesh, bands at 19 k-points): 4.9 min on 16 vCPUs (Intel Xeon).", "Together these used 24 vCPU-hours."]}}